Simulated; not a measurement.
{"material": "HfO2 with uncompensated vacancies on 1.56% of the O sites, stress-free", "series": ["HfO2 with n uncompensated anion vacancies, in a cell of 32 formula units, stress-free: the number n changes", "Fluorite oxides with 1 uncompensated anion vacancy, in a cell of 32 formula units, stress-free: the host changes"], "method": "Plane-wave PAW DFT in our DFT code, with static nuclei, in a neutral periodic cell of 32 formula units, Hf32O63. Structures were searched with the learned potential PET-MAD, which also proposed the steps, and relaxed on r²SCAN+rVV10's forces at the k-point (¼, ¼, ¼). Values in r²SCAN, PBEsol and LDA are each relaxed again in that functional, on its own lattice, and HSE06's are single points on the r²SCAN+rVV10 structures. Energies, gaps and charges are taken on four k-points that include Γ, after a search for lower electronic states, which also tries spin in the main method, and in the others if the gap is narrow. A gap is between the last filled and the first empty level there, a defect's included. The smooth cutoff is centred at 570 eV, or 510 eV in HSE06. The cell's edges are free and its angles held. The polar phase's long axis is a, its polar and spacer layers alternate along b, and its polar axis is c. Space groups are those of the pure oxides. The starting state was tested for a plateau by relaxing its atoms further, towards 0.001 eV/Å, and then its cell if they moved, and any fall of over 0.5 meV per formula unit was kept. The reversed states and any minimum on a route weren't tested so. Coordinations are Hoppe's effective ones, with their weighted bond lengths. The dopants' and vacancies' sites aren't searched again in the reversed state, so it can differ in energy. Uniform reversal is a climbing elastic band on which the rows of anions along c are held in step, as is the ions' net shift along a and b. The atoms are otherwise free. A barrier is its top over the starting state. That top wasn't tested for a second unstable direction, so a lower way may lie beside it. The polarisation is half the charge that a reversal moves along c, by Berry phases. Those phases, and the images' and the reversed state's energies, are at (¼, ¼, ¼). The steepest slope is the field along c at which the band's own path would run downhill throughout. Nothing is relaxed in a field, so it only estimates the intrinsic coercive field. Real films switch by nuclei and moving walls, at lower fields. The free path holds no atoms, and its barrier depends on the cell's size. It was searched with PET-MAD, on which its way between the saddles rests. The other methods have only the saddle that is highest in the main one. PET-MAD would relax an uncompensated vacancy as a charged one, so it searched with those filled, and DFT refined the summits with them empty. So a path that begins at such a vacancy wasn't looked for.", "known_errors": ["The checks against measurements give mean differences, for r²SCAN+rVV10 unless another method is named. Our marks were set beforehand. A value's is in brackets, and changes between compositions or stresses have to be within 50% of their size, with 80% going the right way.", "The polarisation by the tetragonal route, against spontaneous ones inferred from Y-doped HfO2 films: 12% off on 3 values (mark 20%). This met our marks.", "That polarisation, against √3 times the remanent one of (111) HfO2 films with Ce, Y or Zr: 2.1 times as large on 5 values (mark 20%); the changes are 46% off; 2 of 2 go the right way. This missed our marks. A remanent value counts only the part of a film that is polar and switches.", "The steepest slope of a uniform reversal's energy against its polarisation, on the route where it's least, against the coercive fields along c of (111) HfO2 films with Ce, Y or Zr: 7.7 times as large on 5 values (mark 50%). This missed our marks. Films switch by nuclei and moving walls.", "Barriers have no measured values. Other dopants weren't checked, nor the effects of vacancies or strain.", "VASP's r²SCAN+rVV10 differs by 4% on 22 barriers (of 74 meV per formula unit on average).", "In undoped crystals, on 24 barriers (of 106 meV per formula unit on average), the differences from the RPA are 5% for r²SCAN+rVV10, 7% for r²SCAN, 5% for PBEsol, 9% for LDA and 12% for HSE06.", "The free path is searched twice, the second time harder, and the lower sound one is kept. ", "Our DFT code warns that the Berry phases' mesh is coarse, but 2×2×4 k-points changed 15 polarisations by 0.3% at most.", "Another quasi-random arrangement of the dopants changed 48 uniform barriers by 11% on average, and 37 meV per formula unit at most."], "starting_state": {"r²SCAN+rVV10": {"a_b_c_A": [5.23, 5.017, 5.035], "volume_per_cation_site_A3": 33.02, "by_element": {"Hf": {"coordination": 6.7, "bond_A": 2.13, "bader_charge_e": 2.69}, "O": {"coordination": 3.4, "bond_A": 2.129, "bader_charge_e": -1.37}}, "mean_anion_shifts_from_fluorite_A": {"tetragonal_along_a": 0.356, "polar_along_c": 0.294, "antipolar_along_c": 0.293}}, "gap_eV": {"r²SCAN+rVV10": 2.1, "HSE06": 2.76}}, "uniform_reversal": {"by the tetragonal structure": {"motion": "The threefold oxygens go back through their fluorite sites, and the same layers end polar.", "barrier_meV_per_formula_unit": {"r²SCAN+rVV10": 83.1, "r²SCAN": 81.9, "PBEsol": 78.2, "LDA": 77.4, "HSE06": 77.2}, "polarisation_uC_per_cm2": {"r²SCAN+rVV10": 54.7, "r²SCAN": 52.7, "PBEsol": 55.1, "LDA": 57.6}, "steepest_slope_as_a_field_there_and_back_MV_per_cm": {"r²SCAN+rVV10": [19.4, 19.6], "r²SCAN": [19.2, 18.9], "PBEsol": [18.1, 18.3], "LDA": [19.8, 19.4]}, "reversed_state's_energy_meV_per_formula_unit": {"r²SCAN+rVV10": 0.0, "r²SCAN": 0.0, "PBEsol": 0.0, "LDA": 0.1}, "r²SCAN+rVV10": {"tetragonal_minimum": "yes", "anions'_mean_travel_against_the_cations_A": 0.588, "effective_charge_of_an_anion_over_that_travel_e": -1.95, "images": {"charge_switched_uC_per_cm2": [0.0, 6.7, 13.5, 20.1, 27.2, 34.9, 54.7, 74.4, 82.1, 89.1, 95.8, 102.4, 109.3], "energy_meV_per_formula_unit": [0.0, 9.1, 32.4, 58.3, 77.2, 83.2, 77.7, 83.1, 77.2, 59.0, 32.8, 9.4, 0.0], "largest_force_left_eV_per_A": 0.08}}, "top": {"r²SCAN+rVV10": {"a_b_c_A": [5.192, 5.048, 5.051], "volume_per_cation_site_A3": 33.09, "by_element": {"Hf": {"coordination": 6.3, "bond_A": 2.126, "bader_charge_e": 2.7}, "O": {"coordination": 3.2, "bond_A": 2.126, "bader_charge_e": -1.37}}, "mean_anion_shifts_from_fluorite_A": {"tetragonal_along_a": 0.289, "polar_along_c": 0.097, "antipolar_along_c": 0.061}}, "gap_eV": {"r²SCAN+rVV10": 1.98, "HSE06": 2.65}}}, "with the layers changing roles": {"motion": "The spacer layers turn polar as the polar ones turn into spacers. Halfway is the Pbcn structure, or the tetragonal one where the antipolar shift vanishes.", "barrier_meV_per_formula_unit": {"r²SCAN+rVV10": 104.5, "r²SCAN": 77.1, "PBEsol": 102.3, "LDA": 146.8, "HSE06": 60.2}, "HSE06_along_the_band": {"about": "The r²SCAN+rVV10 top is image 8, where the start is 0. HSE06 was run on each inner image whose r²SCAN+rVV10 energy over the start is positive and exceeds 80% of HSE06's at that top, and its highest counts as its top. Its own path wasn't relaxed.", "energy_by_image_meV_per_formula_unit": {"2": 33.3, "3": 55.0, "4": 52.5, "5": 31.1, "6": 14.4, "7": 34.7, "8": 59.4, "9": 60.2, "10": 37.3}}, "another_way": "In r²SCAN+rVV10 this band keeps an antipolar shift halfway, as the Pbcn structure does. A second band to the same state, begun by the tetragonal structure, has a barrier of 83.6 meV per formula unit. So this route's other values aren't for the lowest way to that state.", "polarisation_uC_per_cm2": {"r²SCAN+rVV10": 54.5, "r²SCAN": 52.5, "PBEsol": 55.0, "LDA": 57.5}, "steepest_slope_as_a_field_there_and_back_MV_per_cm": {"r²SCAN+rVV10": [18.2, 17.6], "r²SCAN": [18.3, 14.3], "PBEsol": [17.7, 17.0], "LDA": [23.0, 22.3]}, "reversed_state's_energy_meV_per_formula_unit": {"r²SCAN+rVV10": 8.3, "r²SCAN": 8.4, "PBEsol": 7.7, "LDA": 7.2}, "antipolar_shift_near_halfway_A": {"r²SCAN+rVV10": 0.39, "r²SCAN": 0.4, "PBEsol": 0.39, "LDA": 0.34}, "r²SCAN+rVV10": {"anions'_mean_travel_against_the_cations_A": 0.577, "effective_charge_of_an_anion_over_that_travel_e": -1.98, "images": {"charge_switched_uC_per_cm2": [0.0, 9.2, 20.5, 31.5, 40.9, 49.2, 54.6, 59.2, 68.1, 78.0, 88.9, 100.1, 109.1], "energy_meV_per_formula_unit": [0.0, 14.0, 53.1, 88.0, 99.3, 91.1, 83.6, 93.8, 104.7, 91.7, 56.2, 20.3, 8.3], "largest_force_left_eV_per_A": 0.05}}, "top": {"r²SCAN+rVV10": {"a_b_c_A": [5.5, 4.994, 5.117], "volume_per_cation_site_A3": 35.14, "by_element": {"Hf": {"coordination": 5.7, "bond_A": 2.084, "bader_charge_e": 2.7}, "O": {"coordination": 2.9, "bond_A": 2.084, "bader_charge_e": -1.37}}, "mean_anion_shifts_from_fluorite_A": {"tetragonal_along_a": 0.477, "polar_along_c": -0.078, "antipolar_along_c": 0.306}}, "gap_eV": {"r²SCAN+rVV10": 2.18, "HSE06": 2.85}}}, "across the cation planes": {"motion": "The threefold oxygens go on through a plane of cations, by the Pbcm structure. That moves charge the opposite way to the other two routes.", "barrier_meV_per_formula_unit": {"r²SCAN+rVV10": 158.5, "r²SCAN": 174.0, "PBEsol": 158.8, "LDA": 152.1, "HSE06": 191.7}, "polarisation_uC_per_cm2": {"r²SCAN+rVV10": 67.4, "r²SCAN": 68.8, "PBEsol": 67.1, "LDA": 66.6}, "steepest_slope_as_a_field_there_and_back_MV_per_cm": {"r²SCAN+rVV10": [17.0, 17.1], "r²SCAN": [18.1, 18.1], "PBEsol": [18.5, 18.6], "LDA": [18.4, 18.5]}, "reversed_state's_energy_meV_per_formula_unit": {"r²SCAN+rVV10": 0.0, "r²SCAN": 0.0, "PBEsol": 0.0, "LDA": 0.1}, "r²SCAN+rVV10": {"anions'_mean_travel_against_the_cations_A": 0.69, "effective_charge_of_an_anion_over_that_travel_e": -2.05, "images": {"charge_switched_uC_per_cm2": [0.0, 7.6, 18.3, 32.4, 49.1, 67.5, 85.8, 102.4, 116.4, 127.1, 134.9], "energy_meV_per_formula_unit": [0.0, 9.8, 42.0, 91.2, 138.6, 158.3, 138.7, 91.5, 42.6, 10.1, 0.0], "largest_force_left_eV_per_A": 0.07}}, "top": {"r²SCAN+rVV10": {"a_b_c_A": [5.262, 4.982, 4.896], "volume_per_cation_site_A3": 32.09, "by_element": {"Hf": {"coordination": 6.1, "bond_A": 2.115, "bader_charge_e": 2.68}, "O": {"coordination": 3.1, "bond_A": 2.103, "bader_charge_e": -1.36}}, "mean_anion_shifts_from_fluorite_A": {"tetragonal_along_a": 0.379, "polar_along_c": 0.622, "antipolar_along_c": 0.622}, "bader_electrons_in_basins_with_no_nucleus": 0.13}, "gap_eV": {"r²SCAN+rVV10": 2.49, "HSE06": 3.14}}}}, "easiest_uniform_route": {"r²SCAN+rVV10": "by the tetragonal structure or with the layers changing roles (within 2 meV)", "r²SCAN": "with the layers changing roles", "note": "r²SCAN+rVV10 counts the second band with the layers changing roles. The other methods have only the first bands."}, "lowest_free_path_found": {"search": "PET-MAD relaxed 14 paths, towards 3 reversed states. The one that was kept, by its r²SCAN+rVV10 top, began as the route across the cation planes, taken by single rows of oxygen. It has 6 high summits in PET-MAD, of which r²SCAN+rVV10 refined 2. No path began from the second, lower band with the layers changing roles, which might have led to a lower one.", "barrier_meV_per_formula_unit": {"r²SCAN+rVV10": 61.2, "r²SCAN": 65.3, "PBEsol": 59.3, "LDA": 58.9}, "PET-MAD": {"deepest_well_on_the_way_under_both_polar_states_meV_per_formula_unit": 13}, "r²SCAN+rVV10": {"barrier_eV_per_cell": 1.96, "barrier_over_the_lowest_uniform_one": 0.74, "rows_of_oxygen_at_the_top": {"under a fifth of the way": 0, "on their way": 3, "over four fifths of the way": 5}}, "top": {"r²SCAN+rVV10": {"a_b_c_A": [5.227, 4.993, 5.026], "volume_per_cation_site_A3": 32.79, "by_element": {"Hf": {"coordination": 6.6, "bond_A": 2.128, "bader_charge_e": 2.69}, "O": {"coordination": 3.4, "bond_A": 2.125, "bader_charge_e": -1.36}}, "mean_anion_shifts_from_fluorite_A": {"tetragonal_along_a": 0.327, "polar_along_c": 0.819, "antipolar_along_c": 0.816}}, "gap_eV": {"r²SCAN+rVV10": 2.06, "HSE06": 2.7}}}, "changes": {"from": "HfO2, stress-free", "the barrier to uniform reversal by the tetragonal structure, in meV per formula unit": {"r²SCAN+rVV10": -2.5, "r²SCAN": -2.7, "PBEsol": -1.6, "LDA": -1.5, "HSE06": -3.0, "methods_agree_on_the_sign": "too close to tell"}, "the barrier to uniform reversal with the layers changing roles, in meV per formula unit": {"r²SCAN+rVV10": 11.7, "r²SCAN": 11.6, "PBEsol": 12.0, "LDA": 12.2, "HSE06": 8.2, "methods_agree_on_the_sign": "yes"}, "the barrier to uniform reversal across the cation planes, in meV per formula unit": {"r²SCAN+rVV10": -9.2, "r²SCAN": -8.0, "PBEsol": -11.7, "LDA": -14.1, "HSE06": -8.4, "methods_agree_on_the_sign": "yes"}, "the barrier on the lowest free path found, in meV per formula unit": {"r²SCAN+rVV10": 0.3, "r²SCAN": -0.1, "PBEsol": -0.7, "LDA": -0.8, "HSE06": -0.6, "methods_agree_on_the_sign": "too close to tell"}, "the polarisation that reverses by the tetragonal structure, in μC/cm²": {"r²SCAN+rVV10": 0.8, "r²SCAN": 0.5, "PBEsol": 0.7, "LDA": 0.7, "methods_agree_on_the_sign": "yes"}, "the polarisation that reverses across the cation planes, in μC/cm²": {"r²SCAN+rVV10": -0.8, "r²SCAN": -0.5, "PBEsol": -0.6, "LDA": -0.8, "methods_agree_on_the_sign": "yes"}}, "r²SCAN+rVV10_structure_at_the_top_by_the_tetragonal_structure": {"cell_A": [[10.383, 0.0, 0.0], [0.0, 10.095, 0.0], [0.0, 0.0, 10.103]], "fractional_positions": {"Hf": "0.0021 0.0001 0.0130; 0.0057 0.0007 0.5119; 0.9939 0.2523 0.2677; 0.9952 0.2477 0.7631; 0.0061 0.5008 0.0127; 0.0069 0.5037 0.5150; 0.9965 0.7489 0.2644; 0.9970 0.7468 0.7620; 0.2410 0.0074 0.2558; 0.2460 0.0013 0.7642; 0.2478 0.2436 0.0187; 0.2562 0.2456 0.5111; 0.2475 0.4995 0.2625; 0.2477 0.4994 0.7641; 0.2551 0.7481 0.0131; 0.2561 0.7485 0.5120; 0.5050 0.0027 0.0126; 0.5050 0.0014 0.5122; 0.4963 0.2479 0.2613; 0.4944 0.2477 0.7632; 0.5042 0.5005 0.0120; 0.5035 0.5007 0.5123; 0.4952 0.7485 0.2623; 0.4946 0.7479 0.7634; 0.7472 0.0019 0.2640; 0.7459 0.0002 0.7622; 0.7568 0.2495 0.0134; 0.7528 0.2494 0.5147; 0.7453 0.5042 0.2642; 0.7445 0.5017 0.7629; 0.7560 0.7471 0.0115; 0.7526 0.7486 0.5134", "O": "0.1027 0.1277 0.3844; 0.1481 0.1318 0.6415; 0.1005 0.1349 0.8987; 0.0969 0.3749 0.1480; 0.1552 0.3817 0.4015; 0.0926 0.3855 0.6551; 0.1583 0.3861 0.9044; 0.1488 0.6292 0.1416; 0.1026 0.6307 0.3910; 0.1492 0.6307 0.6415; 0.1024 0.6318 0.8920; 0.0921 0.8903 0.1564; 0.1583 0.8842 0.4034; 0.0927 0.8854 0.6536; 0.1560 0.8848 0.9039; 0.3933 0.1182 0.1415; 0.3521 0.1139 0.3916; 0.3978 0.1174 0.6416; 0.3503 0.1209 0.8918; 0.3451 0.3652 0.1503; 0.4063 0.3629 0.4009; 0.3430 0.3649 0.6487; 0.4069 0.3705 0.8968; 0.3987 0.6176 0.1413; 0.3513 0.6141 0.3920; 0.3996 0.6175 0.6420; 0.3522 0.6213 0.8909; 0.3411 0.8631 0.1571; 0.4123 0.8563 0.4115; 0.3415 0.8633 0.6573; 0.4067 0.8666 0.9048; 0.6497 0.1324 0.1419; 0.6014 0.1323 0.3915; 0.6482 0.1295 0.6413; 0.6011 0.1322 0.8918; 0.5938 0.3856 0.1532; 0.6563 0.3855 0.4029; 0.5934 0.3827 0.6518; 0.6580 0.3847 0.9040; 0.6492 0.6338 0.1423; 0.6017 0.6313 0.3916; 0.6479 0.6303 0.6411; 0.6025 0.6312 0.8915; 0.5914 0.8878 0.1552; 0.6585 0.8866 0.4032; 0.5934 0.8832 0.6528; 0.6565 0.8849 0.9038; 0.9055 0.1224 0.1417; 0.8515 0.1225 0.3913; 0.8991 0.1170 0.6416; 0.8506 0.1162 0.8922; 0.8440 0.3679 0.1551; 0.9052 0.3692 0.4070; 0.8422 0.3621 0.6578; 0.9088 0.3617 0.9066; 0.9002 0.6205 0.1414; 0.8525 0.6226 0.3909; 0.8976 0.6172 0.6420; 0.8528 0.6148 0.8924; 0.8435 0.8687 0.1493; 0.9059 0.8691 0.3998; 0.8437 0.8644 0.6515; 0.9063 0.8622 0.9008"}}, "run_times": ["tighter r²SCAN+rVV10 relaxations of the phases in our DFT code, 5 runs (95 atoms): 67 to 528 s each on 8 vCPUs (AMD EPYC, Intel Xeon).", "one route's r²SCAN+rVV10 relaxations and elastic bands in our DFT code, with starts and steps from PET-MAD, 3 runs (95 atoms): 1,742 to 3,059 s each on 4 vCPUs (AMD EPYC).", "a search for paths with PET-MAD, and its r²SCAN+rVV10 saddles in our DFT code (95 atoms): 1,582 s on 8 vCPUs (AMD EPYC).", "a search for paths with PET-MAD, and its r²SCAN+rVV10 saddles in our DFT code (95 atoms): 2,419 s on 16 vCPUs (Intel Xeon).", "r²SCAN+rVV10 single points in our DFT code, with a search for lower electronic states and Bader charges (95 atoms): 2,643 s on 8 vCPUs (AMD EPYC).", "the phases, bands and saddle relaxed again in r²SCAN, in our DFT code, with steps from PET-MAD (95 atoms): 3,967 s on 4 vCPUs (AMD EPYC).", "tighter r²SCAN relaxations of the phases in our DFT code (95 atoms): 604 s on 8 vCPUs (Intel Xeon).", "r²SCAN single points in our DFT code, with a search for lower electronic states (95 atoms): 609 s on 8 vCPUs (AMD EPYC).", "the phases, bands and saddle relaxed again in PBEsol, in our DFT code, with steps from PET-MAD (95 atoms): 2,398 s on 4 vCPUs (AMD EPYC).", "tighter PBEsol relaxations of the phases in our DFT code (95 atoms): 214 s on 8 vCPUs (AMD EPYC).", "PBEsol single points in our DFT code, with a search for lower electronic states (95 atoms): 169 s on 8 vCPUs (AMD EPYC).", "the phases, bands and saddle relaxed again in LDA, in our DFT code, with steps from PET-MAD (95 atoms): 2,685 s on 4 vCPUs (AMD EPYC).", "tighter LDA relaxations of the phases in our DFT code (95 atoms): 211 s on 8 vCPUs (Intel Xeon).", "LDA single points in our DFT code, with a search for lower electronic states (95 atoms): 180 s on 8 vCPUs (AMD EPYC).", "HSE06 single points in our DFT code, with a search for lower electronic states (95 atoms): 82 s on one H200.", "r²SCAN+rVV10 single points in our DFT code, with a search for lower electronic states and Berry phases (95 atoms): 2,046 s on 8 vCPUs (AMD EPYC).", "r²SCAN single points in our DFT code, with a search for lower electronic states and Berry phases (95 atoms): 1,569 s on 8 vCPUs (AMD EPYC).", "PBEsol single points in our DFT code, with a search for lower electronic states and Berry phases (95 atoms): 762 s on 8 vCPUs (AMD EPYC).", "LDA single points in our DFT code, with a search for lower electronic states and Berry phases (95 atoms): 430 s on 8 vCPUs (AMD EPYC).", "one route's r²SCAN+rVV10 relaxations and elastic bands in our DFT code, with starts and steps from PET-MAD (95 atoms): 4,782 s on 8 vCPUs (Intel Xeon).", "r²SCAN+rVV10 single points in our DFT code, with a search for lower electronic states (95 atoms): 155 s on 16 vCPUs (Intel Xeon).", "HSE06 single points in our DFT code, with a search for lower electronic states (95 atoms): 81 s on one H100."]}